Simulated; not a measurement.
{"step": "CH3CH(CH)NC(CH3)NCH(CH2)CH3* + O* → CH3CH(CH)NC(CH3)NCH(CH)CH3* + OH*", "face": "Co(0001)", "about": "Part of a network of reactions for the thermal atomic layer deposition of Co on itself. The slab was cut from the crystal at rev-vdW-DF2's lattice (a = 2.478, c = 4.003 Å), and is 6.0 Å thick, with its lowest 50% of atoms held. It's a magnet in rev-vdW-DF2, with up to 1.7 μB on an atom, and the learned potentials that proposed its structures take no spin. In rev-vdW-DF2's tests of this slab with Cl, CO and an adatom, a finer k-mesh than the energies' moved an energy of adsorption by up to 0.02 eV (1.2%), a wider cell (where the site was the same) by 0.01 eV (0.7%), and more held layers by 0.02 eV (0.9%), where the percentages are of those energies' mean size. r²SCAN+rVV10 makes the clean slab a stronger magnet than rev-vdW-DF2 does (1.80 μB an atom against 1.67), and can stand apart on it: counted from CH₄ and H₂, it puts a C atom 0.67 eV higher, against at most 0.13 on the pure metals without spin.", "method": "Plane-wave PAW DFT in our DFT code. rev-vdW-DF2 made the structures and vibrations, from starts that learned potentials proposed, and r²SCAN+rVV10, optB88-vdW and RPBE are single points on those structures. optB88-vdW is close kin to rev-vdW-DF2, so their agreement shows little, and RPBE has no dispersion, so it binds large fragments too weakly. A star marks what is adsorbed. Each fragment is alone in its cell on a clean face, where a film that grows is crowded and rough. Energies are electronic, with no zero-point energy unless they say so. The slab is Co100, with its lowest 50 atoms held, in a cell of 1.33 nm² by 22.5 Å, with a dipole correction. Its k-mesh is 2×2 shifted for structures and 2×2 shifted for energies, which are extrapolated from a Gaussian smearing of 0.2 eV. Each energy had a search for lower electronic states. rev-vdW-DF2's also tested for a magnet, and the other methods have spin only where it found one. Wavenumbers are with the slab held still, so by the reduced mass the stretch of a bond to one of its atoms is too low, by up to about half where that atom is much the lighter. Reactants and products are each at their lowest found, and apart, from runs that aren't among those timed here. Atoms count as bonded within 1.22 times the sum of their covalent radii plus 0.1 Å, and hollows of different stacking aren't told apart.", "search": "The learned potential PET-MAD began 18 scans and 40 guesses with the bonds half made, and refined the lowest, which it also tried at 24 other places. Another learned potential climbed from 32 copies of the lowest tops. A second search began from a low pose of CH3CH(CH)NC(CH3)NCH(CH2)CH3* that DFT had relaxed. DFT tried 7 of the lowest paths, and a lower one may exist. Moves between sites and conformers are taken to be faster than the step. One calculator jumped between all these structures, which is the likely cause of any warning on its trajectory's energy.", "known_errors": ["Against 15 barriers of small molecules on Ru, Rh, Ir and NiAl, derived from measurements (three are those of functionals that match molecular beams, one of them RPBE), the mean absolute error was 0.41 eV (46% of the mean size) in rev-vdW-DF2, 0.50 (55%) in r²SCAN+rVV10, 0.35 (39%) in optB88-vdW and 0.16 (18%) in RPBE. On average rev-vdW-DF2 put the 7 from the gas 0.56 eV (77%) too low, the 5 splittings on the surface 0.29 eV (31%) too low and the 3 recombinations 0.28 eV (22%) too high. In rev-vdW-DF2, 29 differences between them of over 0.2 eV (0.87 on average) were 58% off, and 86% had the right sign. So rev-vdW-DF2 missed our pass mark (0.2 eV and 25%, with differences under 50% off and 85% right in sign). RPBE met it. Trends between faces are barely tested. No measured case had a halogen, a precursor or a large ligand, or was on Mo or a silicide.", "A random 162 steps were searched again on PET-MAD alone, about three times as hard and from another seed. In rev-vdW-DF2 its top was over 0.1 eV lower (about 14% of a typical barrier) in 24, and that much higher in 11. Only 10 of the lower ones were converged saddles that lead to the products, and those were at most 0.5 eV lower.", "As a test of the program alone, VASP made r²SCAN+rVV10 single points on the same structures for 1099 steps of smaller fragments without spin. Its barriers differed from our DFT code's by a mean 0.004 eV (0.6% of their mean size), and by at most 0.03."], "outcome": "The top is a saddle that was converged on DFT's forces, with a negative curvature along its mode. DFT relaxations from its two sides gave the structures before and after it. Those could stop at 0.05 eV/Å, so either may be a shelf and no true minimum.", "top_above_the_reactants_eV": {"rev-vdW-DF2": 1.2, "r²SCAN+rVV10": 1.18, "optB88-vdW": 1.24, "RPBE": 1.22, "range": "0.06 eV, 5% of their mean size (0.06 eV without RPBE)"}, "reaction_energy_eV": {"rev-vdW-DF2": 0.11, "r²SCAN+rVV10": -0.28, "optB88-vdW": 0.12, "RPBE": 0.1, "range": "0.40 eV, 262% of their mean size (0.40 eV without RPBE)", "signs": "differ"}, "rates": {"about": "By transition-state theory, at kT/h over the highest in free energy of the top and the two sides, with no tunnelling, diffusion or count of equivalent paths. Where two fragments meet, a constant is per site, and is to be multiplied by both coverages. The adsorbate's atoms vibrate harmonically on a rigid slab, with imaginary modes and those under 50 cm⁻¹ raised to that, which understates the entropy of what is loosely bound.", "°C": [200, 300, 400], "forward": {"rev-vdW-DF2_zero_point_change_to_the_top_eV": -0.14, "rev-vdW-DF2_prefactor_over_the_top_at_300_°C_per_s": "1.3e+13", "log10_rate_constant_per_s": {"rev-vdW-DF2": [1.7, 3.8, 5.2], "r²SCAN+rVV10": [1.9, 3.9, 5.4], "optB88-vdW": [1.3, 3.4, 4.9], "RPBE": [1.6, 3.6, 5.1], "range": [0.6, 0.5, 0.5], "range_without_RPBE": [0.6, 0.5, 0.5]}}, "backward": {"rev-vdW-DF2_zero_point_change_to_the_top_eV": -0.09, "rev-vdW-DF2_prefactor_over_the_top_at_300_°C_per_s": "4.3e+12", "log10_rate_constant_per_s": {"rev-vdW-DF2": [1.9, 3.8, 5.1], "r²SCAN+rVV10": [-2.0, 0.6, 2.4], "optB88-vdW": [1.6, 3.6, 4.9], "RPBE": [1.8, 3.7, 5.0], "range": [3.9, 3.2, 2.7], "range_without_RPBE": [3.9, 3.2, 2.7]}}}, "in_rev-vdW-DF2": {"apart": {"CH3CH(CH)NC(CH3)NCH(CH2)CH3*": "C to 3 Co (×2); N to 1 Co; N to 2 Co; H to 1 Co", "O*": "O to 3 Co", "CH3CH(CH)NC(CH3)NCH(CH)CH3*": "C to 3 Co (×2); N to 1 Co (×2)", "OH*": "O to 3 Co"}, "along_the_path": {"before": {"eV_against_the_top_on_the_structures_mesh": -0.72, "parting_C18–H20_Å": 1.12, "forming_H20–O25_Å": 2.08, "bonded": "C to 3 Co; N to 1 Co; N to 2 Co; C to 2 Co; O to 3 Co"}, "top": {"eV_against_the_top_on_the_structures_mesh": 0.0, "parting_C18–H20_Å": 1.46, "forming_H20–O25_Å": 1.26, "bonded": "C to 3 Co (×2); N to 1 Co (×2); H to 1 Co; O to 3 Co"}, "after": {"eV_against_the_top_on_the_structures_mesh": -0.83, "parting_C18–H20_Å": 4.01, "forming_H20–O25_Å": 0.97, "bonded": "C to 3 Co (×2); N to 1 Co (×2); O to 3 Co"}}, "at_the_top": {"bonds_to_the_slab_Å": {"C1–Co(s)": [1.92, 1.98, 2.07], "N9–Co(s)": [1.96], "N15–Co(s)": [2.0], "C18–Co(s)": [2.02, 2.03, 2.3], "H20–Co(s)": [1.77], "O25–Co(s)": [1.9, 1.91, 2.18]}, "own_bonds_Å": {"C1–C3": 1.52, "C3–C5": 1.54, "C3–N9": 1.49, "N9–C10": 1.35, "C10–C11": 1.51, "C10–N15": 1.36, "N15–C16": 1.49, "C16–C18": 1.53, "C16–C21": 1.54}, "bader_charge_e": -2.04, "bader_charges_e": {"C1": -0.48, "C3": 0.34, "C5": 0.02, "N9": -1.09, "C10": 0.92, "C11": 0.02, "N15": -1.09, "C16": 0.34, "C18": -0.54, "C21": 0.02, "O25": -0.99}, "work_function_eV": {"clean": 5.22, "with_it": 4.05}, "d_band_centre_of_the_bonded_atoms_when_clean_eV": -1.39, "moment_of_the_cell_μB": {"clean": 165.6, "with_it": 164.27}, "largest_move_of_a_slab_atom_Å": 0.1, "wavenumbers_cm-1": "1554i 59 100 101 121 159 167 177 199 219 221 236 260 274 310 324 358 407 413 450 454 493 502 509 521 537 578 642 660 701 807 820 883 911 946 963 986 998 1027 1034 1051 1085 1088 1104 1179 1181 1240 1254 1280 1287 1338 1342 1346 1351 1372 1422 1423 1427 1434 1438 1446 1449 2592 2727 2918 2920 2930 2939 2951 3000 3007 3010 3013 3014 3088", "structure_Å": "C1 0.00 0.00 1.39; H2 -0.95 0.37 1.90; C3 1.04 -0.24 2.47; H4 1.07 0.67 3.11; C5 0.70 -1.45 3.36; H6 -0.29 -1.31 3.82; H7 0.67 -2.36 2.74; H8 1.44 -1.58 4.16; N9 2.36 -0.45 1.81; C10 3.49 -0.03 2.42; C11 3.40 0.75 3.71; H12 4.37 0.99 4.13; H13 2.83 0.19 4.47; H14 2.87 1.69 3.53; N15 4.66 -0.30 1.81; C16 5.93 -0.02 2.53; H17 5.88 0.98 3.01; C18 7.11 0.01 1.55; H19 7.97 0.53 2.06; H20 7.88 -1.23 1.67; C21 6.15 -1.09 3.61; H22 5.34 -1.10 4.35; H23 7.10 -0.92 4.14; H24 6.19 -2.09 3.13; O25 8.77 -2.09 1.39; Co(s) 1.11 0.89 0.01; Co(s) -0.13 -1.30 -0.01; Co(s) -1.32 0.86 0.04; Co(s) 2.36 -1.33 0.06; Co(s) 4.83 -1.31 0.09; Co(s) 7.29 -1.28 0.00; Co(s) 6.16 0.90 -0.01; Co(s) 8.57 0.91 0.02; Co(s) 8.57 -3.47 0.09; Co(s) 9.85 -1.32 0.03"}}, "notes": ["Whatever has over nine atoms other than H is in a wider cell than the rest. Each energy is taken against its own cell's clean slab."], "doubts": ["Some of these results are doubtful; see the notes after them."], "notes_on_the_results": {"doubts": ["CH3CH(CH)NC(CH3)NCH(CH2)CH3* changes the cell's moment by -1.6 μB in rev-vdW-DF2, but by +1.0 in r²SCAN+rVV10, so their magnetic states may differ.", "CH3CH(CH)NC(CH3)NCH(CH)CH3* changes the cell's moment by -2.1 μB in rev-vdW-DF2, but by +0.8 in r²SCAN+rVV10, so their magnetic states may differ.", "The top changes the cell's moment by -1.3 μB in rev-vdW-DF2, but by +1.9 in r²SCAN+rVV10, so their magnetic states may differ."]}, "run_times": ["a search for a fragment's poses with the learned potential PET-MAD (124 atoms): 915 s on 16 vCPUs (AMD EPYC).", "a search for a step's saddles with the learned potential PET-MAD, 2 runs (125 atoms): 2,452 to 3,432 s each on 16 vCPUs (AMD EPYC).", "rev-vdW-DF2 search for a saddle and its ends in our DFT code, with the learned potential PET-MAD choosing the steps, 3 runs (125 atoms): 2,063 to 9,076 s each on 16 vCPUs (AMD EPYC, Intel Xeon).", "rev-vdW-DF2 relaxation of a slab in our DFT code (100 atoms): 225 s on 16 vCPUs (AMD EPYC).", "rev-vdW-DF2 single point on a slab in our DFT code, with a search for lower electronic states, 3 runs (100 to 125 atoms): 259 to 389 s each on 16 vCPUs (AMD EPYC).", "r²SCAN+rVV10 single point on a slab in our DFT code, with a search for lower electronic states, 2 runs (100 to 125 atoms): 455 to 1,136 s each on 16 vCPUs (AMD EPYC, Intel Xeon).", "optB88-vdW single point on a slab in our DFT code, with a search for lower electronic states, 2 runs (100 to 125 atoms): 285 to 349 s each on 16 vCPUs (AMD EPYC).", "RPBE single point on a slab in our DFT code, with a search for lower electronic states, 2 runs (100 to 125 atoms): 281 to 1,221 s each on 16 vCPUs (AMD EPYC, Intel Xeon).", "searches for saddles and their ends with a learned potential, and not DFT (125 atoms): 20 s on one shared H100.", "rev-vdW-DF2 force constants of an adsorbate by finite differences in our DFT code, 5 runs (125 atoms): 2,676 to 6,586 s each on 16 vCPUs (Intel Xeon)."]}